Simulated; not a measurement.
{"series": "CHC(CF3)O*, on the clean faces of conductors", "what_changes": "the face", "about": "These values are gathered from the members' own records, and the series may have further members that aren't given here. A pair of members is compared in the methods that have both. The methods disagree on it if two put it in opposite orders, each by more than any stated margin, and it's otherwise too close to tell if one is within that margin. Signs are counted likewise. A percentage is null where the mean size is within the margin. Agreement between methods doesn't show that they're right.", "quantities": [{"quantity": "the energy of 3 CH4(g) + H2O(g) + 3 HF(g) → CHC(CF3)O* + 8 H2(g), in eV", "methods_and_checks": ["Plane-wave PAW DFT. rev-vdW-DF2 made the structures and vibrations, from starts that learned potentials proposed, and r²SCAN+rVV10, optB88-vdW and RPBE are single points on those structures. optB88-vdW is close kin to rev-vdW-DF2, so their agreement shows little, and RPBE has no dispersion, so it binds large fragments too weakly. A star marks what is adsorbed. Each fragment is alone in its cell on a clean face, where a film that grows is crowded and rough. Energies are electronic, with no zero-point energy unless they say so. Against 9 binding energies of H, O and small molecules on Ru, Rh and Ir, derived from measurements, the mean absolute error was 0.33 eV (29% of the mean size) in rev-vdW-DF2, 0.49 (43%) in r²SCAN+rVV10, 0.33 (29%) in optB88-vdW and 0.29 (25%) in RPBE. In rev-vdW-DF2, all of them were too strong. RPBE's error is mostly that of NH₃ and two alkanes, which it binds too weakly or not at all. In rev-vdW-DF2, 7 differences between them of over 0.2 eV (0.61 on average) were 25% off, and 100% had the right sign. So rev-vdW-DF2 missed our pass mark (0.2 eV and 25%, with differences under 50% off and 85% right in sign). Trends between faces are barely tested. No measured case had a halogen, a precursor or a large ligand, or was on Mo or a compound."], "members": [{"member": "Cu(111)", "rev-vdW-DF2": 5.6, "r²SCAN+rVV10": 5.72, "optB88-vdW": 5.45, "RPBE": 7.17}, {"member": "Ir(100)", "rev-vdW-DF2": 4.05, "r²SCAN+rVV10": 4.13, "optB88-vdW": 3.95, "RPBE": 5.95}, {"member": "Ir(111)", "rev-vdW-DF2": 4.53, "r²SCAN+rVV10": 4.74, "optB88-vdW": 4.42, "RPBE": 6.18}, {"member": "Ir(211)", "rev-vdW-DF2": 4.09, "r²SCAN+rVV10": 4.3, "optB88-vdW": 3.96, "RPBE": 5.62}, {"member": "Rh(100)", "rev-vdW-DF2": 4.21, "r²SCAN+rVV10": 4.31, "optB88-vdW": 4.08, "RPBE": 6.1}, {"member": "Rh(111)", "rev-vdW-DF2": 4.65, "r²SCAN+rVV10": 4.8, "optB88-vdW": 4.55, "RPBE": 6.49}, {"member": "Rh(211)", "rev-vdW-DF2": 4.57, "r²SCAN+rVV10": 4.72, "optB88-vdW": 4.46, "RPBE": 6.35}, {"member": "Ru(0001)", "rev-vdW-DF2": 4.22, "r²SCAN+rVV10": 4.43, "optB88-vdW": 4.15, "RPBE": 6.08}], "agreement": {"margin": 0.05, "all methods but RPBE": {"on_each_member's_sign": {"agree": 8, "disagree": 0}, "on_each_pair's_order": {"agree": 24, "disagree": 0, "too_close_to_tell": 4}}, "all methods": {"on_each_member's_sign": {"agree": 8, "disagree": 0}, "on_each_pair's_order": {"agree": 24, "disagree": 1, "too_close_to_tell": 3}}, "r²SCAN+rVV10 against rev-vdW-DF2": {"on_each_member's_sign": {"agree": 8, "disagree": 0}, "on_each_pair's_order": {"agree": 24, "disagree": 0, "too_close_to_tell": 4}, "mean_difference": 0.154, "mean_absolute_difference_as_percent_of_the_mean_size": 3.4, "mean_absolute_difference_in_changes_between_members_as_percent_of_their_mean_size": 11.5}, "optB88-vdW against rev-vdW-DF2": {"on_each_member's_sign": {"agree": 8, "disagree": 0}, "on_each_pair's_order": {"agree": 25, "disagree": 0, "too_close_to_tell": 3}, "mean_difference": -0.112, "mean_absolute_difference_as_percent_of_the_mean_size": 2.5, "mean_absolute_difference_in_changes_between_members_as_percent_of_their_mean_size": 5.3}, "RPBE against rev-vdW-DF2": {"on_each_member's_sign": {"agree": 8, "disagree": 0}, "on_each_pair's_order": {"agree": 25, "disagree": 0, "too_close_to_tell": 3}, "mean_difference": 1.75, "mean_absolute_difference_as_percent_of_the_mean_size": 39.0, "mean_absolute_difference_in_changes_between_members_as_percent_of_their_mean_size": 32.4}}}]}